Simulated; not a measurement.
{"reaction": "GeH2Cl2 → GeHCl2 + H", "what": "Loss of H from dichlorogermane as a radical, in the gas", "about": "Each species is calculated as one uncharged molecule in vacuum, in its lowest form found, whatever its form in a real solid, liquid or vapour. Molecules are chosen to fill series, and some have never been made.", "series": ["Loss of H from MH2Cl2 as a radical, in the gas", "Loss of X from GeCl2X2 as a radical, in the gas", "Loss of H from GeH2Z2 as a radical, in the gas", "Loss of H from GeHₙCl₄₋ₙ as a radical, in the gas"], "method": {"program": "The DFT code, in Gaussian basis sets, with all electrons and scalar relativity (X2C).", "structures": "Shapes, conformers and spins were searched with the learned potential OrbMol-v2. The lowest few of each spin were then relaxed in PBE0-D3(BJ), which also gave the harmonic vibrations. That used x2c-TZVPPall on C and H, and the energies' basis on other atoms.", "energies": "Single points on those structures, each with a search for lower electronic states, in x2c-TZVPPall (quadruple zeta from K on) with added diffuse functions, and with no counterpoise correction. Open shells are unrestricted, and so is a singlet where that lowers it. Each species has the spin that is lowest in ωB97M-V, which is the main method. ωB97M(2) is a double hybrid.", "CCSD(T)": "On restricted Hartree–Fock orbitals, in x2c-TZVPPall, plus MP2's change on going to x2c-QZVPPall with added diffuse functions. Hf to Hg instead have cc-pwCVTZ-PP and cc-pwCVQZ-PP, with core potentials. The valence is correlated, with any shells just under it, and the rest is frozen. It isn't extrapolated to a complete basis.", "thermal_terms": "An ideal gas at 1 bar, of rigid rotors with PBE0-D3(BJ)'s unscaled harmonic vibrations. The entropy of modes under about 100 cm⁻¹ is damped by Grimme's formula. Only one conformer counts, so entropies and free energies of floppy molecules are rough. All the methods share these terms, and the spin–orbit shift.", "charges_and_bond_orders": "Intrinsic charges and spin populations come from the DFT code's own form of intrinsic atomic orbitals, and bond orders are Wiberg–Mayer indices in similar orbitals.", "spin_orbit_coupling": "Only degenerate radicals' first-order lowering is counted, from their PBE0 orbitals, or for a free atom from the DFT code's built-in PBE atom."}, "check_against_measurements": "On 36 measured main-group bond enthalpies (nearly all to H, halogens or alkyls, and none of them to Ga or In), ωB97M-V is off by a mean of 10 kJ/mol (3.1%), and passes the marks that were set beforehand. Its changes between like molecules are 18% off, and 40 of the 40 clear ones have the right sign. The other methods' mean errors are PBE0-D3(BJ) 4.7% on 39, r²SCAN-D4 5.4% on 39, ωB97M(2) 3.3%, CCSD(T) 3.3% on 38. Cases that the two ωB97M functionals were probably fitted to don't count for those.", "check_of_the_search": "Of 139 random reactions that were searched again, with 2.5 times the effort and other random starts, 0 of 263 species and 2 of 32 saddles came out over 4 kJ/mol lower. The largest fall in a barrier was 41 kJ/mol (13%). The reaction enthalpies moved by a mean of 0.1 kJ/mol (0.04%). That leaves out 1 whose repeat hadn't ended.", "products_less_reactants": {"enthalpy_at_298_K_kJ_per_mol": {"ωB97M-V": 333.9, "PBE0-D3(BJ)": 322.8, "r²SCAN-D4": 322.2, "ωB97M(2)": 341.6, "CCSD(T)": 344.5}, "agreement": "The 5 values agree on its sign. They span 22 kJ/mol, or 7% of ωB97M-V's.", "its_parts_kJ_per_mol": {"ωB97M-V electronic energy": 352.1, "spin–orbit shift": 0.0, "PBE0-D3(BJ) zero-point energy": -24.0, "heating to 298 K": 5.8}, "PBE0-D3(BJ)_entropy_at_298_K_J_per_mol_K": 125, "ωB97M-V_Gibbs_energy_at_1_bar_kJ_per_mol": {"298 K": 297, "500 K": 271, "700 K": 244}, "D3(BJ)_dispersion's_part_of_PBE0's_value_kJ_per_mol": 1.4}, "the_broken_bond_in_PBE0-D3(BJ)": {"ligand": "H", "distances_Å": {"Ge–H": 1.519}, "bond_order": 0.91, "relaxed_force_constant_N_per_m": 281, "ligand's_intrinsic_charge_e": -0.07, "ligand's_Bader_charge_e": -0.29, "electronic_energy_to_part_the_unrelaxed_fragments_kJ_per_mol": 341, "their_relaxation_afterwards_kJ_per_mol": {"the rest": -1, "the ligand": 0}}, "ceilings_on_the_rate": {"method": "A rough ceiling, as no path was searched: the equilibrium constant, times the rate at which the two products would rejoin if every collision of hard spheres 5 Å across did so, and at most kT/h. A barrier to rejoining, a change of spin or the need to line up makes the real rate lower, perhaps by powers of ten. It's the forward rate alone, in the high-pressure limit, so a small molecule at a reactor's pressure can be far slower, and a surface far faster. The rates aren't checked against measurements, and an error of 10 kJ/mol changes one 8-fold at 300 °C. The methods share their entropies, whose error can be tenfold too, and isn't in the spread.", "200 °C": {"log10_of_the_rate_per_s": {"ωB97M-V": -19.7, "PBE0-D3(BJ)": -18.5, "r²SCAN-D4": -18.4, "ωB97M(2)": -20.6, "CCSD(T)": -20.9}, "spread_across_methods_in_powers_of_ten": 2.5, "in_ωB97M-V": {"set_by": "the products' parting", "ΔH_kJ_per_mol": 336, "log10_of_the_prefactor_of_exp(−ΔH/RT)_per_s": 17.4}}, "300 °C": {"log10_of_the_rate_per_s": {"ωB97M-V": -13.3, "PBE0-D3(BJ)": -12.3, "r²SCAN-D4": -12.2, "ωB97M(2)": -14.0, "CCSD(T)": -14.2}, "spread_across_methods_in_powers_of_ten": 2.0, "in_ωB97M-V": {"set_by": "the products' parting", "ΔH_kJ_per_mol": 337, "log10_of_the_prefactor_of_exp(−ΔH/RT)_per_s": 17.5}}, "400 °C": {"log10_of_the_rate_per_s": {"ωB97M-V": -8.7, "PBE0-D3(BJ)": -7.9, "r²SCAN-D4": -7.8, "ωB97M(2)": -9.3, "CCSD(T)": -9.6}, "spread_across_methods_in_powers_of_ten": 1.7, "in_ωB97M-V": {"set_by": "the products' parting", "ΔH_kJ_per_mol": 338, "log10_of_the_prefactor_of_exp(−ΔH/RT)_per_s": 17.5}}}, "species": [{"species": "GeH2Cl2", "name": "dichlorogermane", "formula": "H2Cl2Ge", "spin": "singlet", "starts_relaxed": {"by the learned potential": 16, "by DFT, until clearly higher": 3}, "in_PBE0-D3(BJ)": {"bonds_to_the_centre": [{"ligand": "H", "count": 2, "distances_Å": {"Ge–H": 1.519}, "bond_order": 0.91, "relaxed_force_constant_N_per_m": 281, "ligand's_intrinsic_charge_e": -0.07}, {"ligand": "Cl", "count": 2, "distances_Å": {"Ge–Cl": 2.137}, "bond_order": 0.9, "relaxed_force_constant_N_per_m": 257, "ligand's_intrinsic_charge_e": -0.31}], "angles_degrees": {"Cl–Ge–Cl": [108], "Cl–Ge–H": [108], "H–Ge–H": [116]}, "centre's_charge_e": {"intrinsic": 0.78, "Bader": 1.7}, "dipole_moment_D": 2.02, "highest_filled_level_eV": -9.02, "orbital_gap_eV": 7.95, "zero_point_energy_kJ_per_mol": 49.0, "entropy_at_298_K_J_per_mol_K": 301, "strongest_harmonic_infrared_bands_[cm⁻¹,km/mol]": [[433, 99], [776, 106], [854, 68], [2188, 49], [2204, 67]], "atoms_Å": "Ge 0.000 0.000 0.000; H -0.116 -1.087 -1.054; H -1.296 0.671 0.420; Cl 0.895 -0.859 1.740; Cl 1.318 1.508 -0.747"}}, {"species": "GeHCl2", "name": "dichlorohydridogermanium", "formula": "HCl2Ge", "spin": "doublet", "⟨S²⟩_in_ωB97M-V": 0.753, "starts_relaxed": {"by the learned potential": 16, "by DFT, until clearly higher": 3}, "in_PBE0-D3(BJ)": {"bonds_to_the_centre": [{"ligand": "H", "count": 1, "distances_Å": {"Ge–H": 1.55}, "bond_order": 0.9, "relaxed_force_constant_N_per_m": 232, "ligand's_intrinsic_charge_e": -0.06}, {"ligand": "Cl", "count": 2, "distances_Å": {"Ge–Cl": 2.15}, "bond_order": 0.97, "relaxed_force_constant_N_per_m": 238, "ligand's_intrinsic_charge_e": -0.28}], "angles_degrees": {"Cl–Ge–Cl": [108], "Cl–Ge–H": [107]}, "centre's_charge_e": {"intrinsic": 0.63, "Bader": 1.33}, "centre's_intrinsic_spin_population": 0.69, "dipole_moment_D": 1.8, "highest_filled_level_eV": -7.16, "orbital_gap_eV": 3.17, "zero_point_energy_kJ_per_mol": 24.9, "entropy_at_298_K_J_per_mol_K": 311, "strongest_harmonic_infrared_bands_[cm⁻¹,km/mol]": [[404, 28], [419, 98], [576, 9], [637, 28], [1992, 70]], "atoms_Å": "Ge 0.000 0.000 0.000; H 1.161 -0.808 -0.634; Cl 0.648 2.046 0.139; Cl -0.281 -0.746 1.997"}}, {"species": "H", "name": "hydrogen atom", "formula": "H", "smiles": "[H]", "spin": "doublet", "⟨S²⟩_in_ωB97M-V": 0.75}], "run_times": ["search over shapes, conformers and spins, with the learned potential OrbMol-v2, 2 runs (4 to 5 atoms): 17 to 24 s each on 4 vCPUs (AMD EPYC).", "PBE0-D3(BJ) relaxations and vibrations, in the DFT code, 3 runs (1 to 5 atoms): 4 to 127 s each on 4 vCPUs (AMD EPYC, Intel Xeon).", "single points in four functionals, with PBE0's charges and bond orders, in the DFT code, 3 runs (1 to 5 atoms): 7 to 36 s each on 4 vCPUs (AMD EPYC, Intel Xeon).", "CCSD(T) in a triple-zeta basis, and MP2 in a quadruple-zeta one, in the DFT code, 2 runs (4 to 5 atoms): 17 to 31 s each on 8 vCPUs (AMD EPYC).", "CCSD(T) in a triple-zeta basis, and MP2 in a quadruple-zeta one, in the DFT code (1 atoms): 2 s on 4 vCPUs (AMD EPYC).", "PBE0-D3(BJ) single points of the two unrelaxed fragments, in the DFT code (4 atoms): 8 s on 4 vCPUs (AMD EPYC)."]}